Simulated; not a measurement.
{"formula": "Mg3TeO6", "space_group": "R-3", "property": "Seebeck coefficient against doping and temperature", "of": {"carriers": "electrons"}, "method": {"name": "Boltzmann equation at a constant relaxation time, on r²SCAN's bands with spin–orbit coupling", "program": "The DFT code and BoltzTraP2 26.3.1"}, "notes": ["BoltzTraP2 interpolated the bands from 172 k-points that symmetry leaves distinct, and misses further points near the edges by about 3 meV.", "Each mass is that of one parabolic band with as many electrons and the same conductivity or Seebeck coefficient.", "The values without an axis are for grains of all orientations side by side.", "While one sign of carrier conducts, the coefficient depends on how the relaxation time changes with energy, and not on its length. The second set of values has scattering in proportion to the density of states, which in doped crystals missed measurements by more, nearly always falling short, and sometimes had the wrong sign.", "The highest power factor is sought among the dopings of 10¹⁷ to 10²¹ per cm³ that give the coefficient the carriers' own sign, and leave the Fermi level within 0.5 eV of the gap.", "Doping only moves the Fermi level in the static crystal's bands, which is crude at 10²¹ per cm³. Phonon drag and polarons are left out, and whether the crystal can be so doped or so heated isn't calculated.", "The remaining notes are on the crystal's structure and ground state.", "The gap in r²SCAN is typically 20 to 30% too narrow, by our tests."], "caution": "Some of these results are doubtful; see the notes after them.", "values": {"net_doping_per_cm3": [1e+18, 1e+19, 1e+20, 1e+21], "seebeck_coefficient_microvolt_per_K": {"300 K": [-389, -200, -62, null], "600 K": [-480, -285, -116, null], "900 K": [-535, -338, -157, null]}, "seebeck_coefficient_with_scattering_by_density_of_states_microvolt_per_K": {"300 K": [-338, -156, -37, null], "600 K": [-428, -235, -75, null], "900 K": [-480, -284, -108, null]}, "seebeck_coefficient_by_axis_microvolt_per_K": {"a": {"300 K": [-389, -200, -63, null], "600 K": [-481, -286, -116, null], "900 K": [-535, -339, -158, null]}, "c": {"300 K": [-389, -200, -62, null], "600 K": [-479, -284, -114, null], "900 K": [-533, -336, -155, null]}}, "conductivity_over_relaxation_time_1e18_per_ohm_m_s": {"300 K": [0.062, 0.61, 5.6, null], "600 K": [0.059, 0.58, 5.5, null], "900 K": [0.056, 0.55, 5.3, null]}, "conductivity_over_relaxation_time_by_axis_1e18_per_ohm_m_s": {"a": {"300 K": [0.064, 0.63, 5.9, null], "600 K": [0.061, 0.6, 5.7, null], "900 K": [0.058, 0.58, 5.5, null]}, "c": {"300 K": [0.057, 0.57, 5.2, null], "600 K": [0.054, 0.54, 5.0, null], "900 K": [0.051, 0.51, 4.8, null]}}, "fermi_level_above_the_conduction_band_bottom_eV": {"300 K": [-0.05, 0.02, 0.17, null], "600 K": [-0.16, -0.03, 0.15, null], "900 K": [-0.29, -0.1, 0.12, null]}, "conductivity_mass_in_electron_masses": {"300 K": [0.46, 0.46, 0.5, null], "600 K": [0.48, 0.48, 0.51, null], "900 K": [0.51, 0.51, 0.54, null]}, "seebeck_mass_in_electron_masses": {"300 K": [0.44, 0.45, 0.46, null], "600 K": [0.45, 0.45, 0.46, null], "900 K": [0.46, 0.46, 0.47, null]}, "highest_power_factor_over_relaxation_time_1e10_W_per_m_K2_s": {"300 K": 2.7, "600 K": 7.4, "900 K": 13}, "doping_at_that_power_factor_per_cm3": {"300 K": 3e+19, "600 K": 7e+19, "900 K": 1e+20}, "seebeck_coefficient_at_that_power_factor_microvolt_per_K": {"300 K": -129, "600 K": -137, "900 K": -141}, "gap_of_these_bands_eV": 4.0}, "structure": {"cell": {"a": 8.6, "c": 10.323}, "sites": [["Mg", "18f", 0.0404, 0.2654, 0.2111], ["Te", "3a", 0, 0, 0], ["Te", "3b", 0, 0, 0.5], ["O", "18f", 0.025, 0.1857, 0.8844], ["O", "18f", 0.0291, 0.2017, 0.4006]], "relaxed_in": "r²SCAN", "starting_structure": "a calculated one from the Materials Project"}, "ground_state": {"method": "r²SCAN", "program": "dft", "energy_above_hull_meV_per_atom": 0, "magnetic_order": "none"}, "notes_on_the_results": {"notes": ["The bands have a gap of 4.00 eV, against a gap of 3.99 eV without spin–orbit coupling.", "Within 0.3 eV of their bottom, the conduction bands have minima at Γ (one valley).", "A null Seebeck coefficient at one doping is where the Fermi level would lie over 0.5 eV beyond the gap, which wasn't calculated.", "The remaining notes are on the crystal's structure and ground state.", "Learned potentials relaxed some other structures of this formula and put them higher, and DFT didn't calculate them, so one may still be lower."], "on_the_method": {"known_error": "In our only tests with gaps over 1 eV in r²SCAN, on three oxides and TiCoSb, whose gaps reach 2.2 eV, it fell short of all 14 measured coefficients, typically by a third."}}, "run_times": {"this_property": ["r²SCAN+SOC single point with band energies, 3 runs (20 atoms, 54 k-points): from 18 s (bands at 35 k-points) to 64 s (bands at 150 k-points) on 16 vCPUs (AMD EPYC), summing to 1.9 min.", "BoltzTraP2, band interpolation and Boltzmann transport (20 atoms, 14 bands, 172 irreducible k-points): 6 s on 4 vCPUs (AMD EPYC).", "BoltzTraP2, band interpolation and search for valleys (20 atoms, 14 bands, 172 irreducible k-points): 4 s on 4 vCPUs (AMD EPYC).", "Together these used 31 vCPU-minutes."]}}